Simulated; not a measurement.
{"formula": "Ta3W", "space_group": "Fm-3m", "property": "surface energy and work function", "of": {"face": "(1 1 1)", "terminations": ["Ta, with Ta at 0.94 Å and W at 1.88 Å beneath it as cut", "Ta, with W at 0.94 Å beneath it as cut"]}, "method": {"name": "r²SCAN on a slab", "program": "dft", "known_error": "In our r²SCAN tests, work functions were 0.2 eV too low on average and up to 0.7 (37 faces of 16 crystals), and five elements' mean surface energies within 21% of measurement; compounds' are untested."}, "notes": ["The surface stress is rough: in our test on one face of a metal, it went from 0.8 to 1.9 N/m with the mesh and the thickness.", "The cut breaks 38.0 Ta–Ta (2.83 to 3.26 Å) and 27.1 Ta–W (2.83 to 3.26 Å) bonds per nm², for the two new faces together.", "The slab's two sides differ, so its energy and stress are their means, and any pair of numbers is in the order of the terminations.", "The slab is bare and stoichiometric. A learned potential (PET-OMat) chose its cut and starting positions, from which r²SCAN relaxed it, with its middle held. A reconstruction may have been missed, and no other thickness was tried.", "The values leave out spin–orbit coupling."], "caution": "The crystal's structure or ground state is in some doubt; see the notes after the results.", "structure": {"cell": {"a": 6.526}, "sites": [["Ta", "4a", 0, 0, 0], ["Ta", "8c", 0.25, 0.25, 0.25], ["W", "4b", 0.5, 0.5, 0.5]], "relaxed_in": "r²SCAN", "starting_structure": "an ordered model of a disordered alloy, made by putting other elements into a structure from the Materials Project or the Crystallography Open Database and relaxing it with the learned potential PET-OMat", "slab": {"atoms": 16, "thickness_A": 15.1, "surface_cell": {"a": 4.61, "b": 4.61, "gamma": 120.0}}}, "values": {"mean_surface_energy_J_per_m2": 3.22, "work_function_eV": [3.78, 3.83], "mean_tensile_surface_stress_averaged_over_directions_N_per_m": 2.0, "outer_atoms_move_out_from_slab_middle_A": [{"Ta": -0.26}, {"Ta": -0.28}]}, "ground_state": {"method": "r²SCAN", "program": "dft", "energy_above_hull_meV_per_atom": 24, "magnetic_order": "none"}, "notes_on_the_results": {"notes": ["Another cut of this face gives 3.16 J/m².", "The remaining notes are on the crystal's structure and ground state.", "The crystal lies 24 meV per atom above another structure of this formula, one from Alexandria in space group Immm."]}, "run_times": {"this_property": ["The learned potential PET-OMat, first guess at the structure, which DFT may not use (4 atoms): 7 s on 4 vCPUs (Intel Xeon).", "The learned potential PET-OMat, screening and relaxations of candidate slabs, 3 runs (at most 112 atoms): from 21 s (1 face) to 48 s (8 faces) on 16 vCPUs (Intel Xeon), summing to 97 s.", "r²SCAN relaxation in a fixed cell (28 atoms, 48 k-points, cell with vacuum, 5 steps): 3.3 min on 4 vCPUs (Intel Xeon Platinum 8375C).", "r²SCAN relaxation in a fixed cell, 3 runs (cell with vacuum): from 15 s (20 atoms, 64 k-points, 5 steps) to 37 s (32 atoms, 40 k-points, 7 steps) on 16 vCPUs, summing to 71 s.", "r²SCAN single point, 7 runs: from 19 s (4 atoms, 2,592 k-points) to 5.9 min (32 atoms, 84 k-points, cell with vacuum) on 4 vCPUs, summing to 12 min.", "r²SCAN single point (20 atoms, 144 k-points, cell with vacuum): 17 s on 16 vCPUs (AMD EPYC).", "Together these used 1.9 vCPU-hours.", "These runs were for 4 cuts of its faces together."]}}